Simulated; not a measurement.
{"formula": "Cu2CoF8", "space_group": "P-1", "property": "band gap and magnetic moments under pressure", "method": {"name": "r²SCAN+U+rVV10 (U = 2.3 eV on Co), from cells of slightly less and more volume with the shape and atoms relaxed, at 0 K", "program": "dft", "known_error": "In our tests of r²SCAN on nine mostly stiff crystals without moments, the gap's dE/d ln V was on average 1.0 eV from the measured one and its dE/dP 7 meV per GPa, though a soft crystal's error per GPa can be many times that, and those tests say nothing of a magnet's slopes."}, "notes": ["The remaining notes are on the crystal's structure and ground state.", "r²SCAN+U+rVV10 can choose the wrong magnetic order, or give one to a crystal that really has none.", "With a U, an order of the d orbitals can distort a crystal far more than it really does."], "caution": "Some of these results are doubtful; see the notes after them.", "values": {"gap_slope_with_pressure_meV_per_GPa": -7.9, "gap_slope_with_log_volume_eV": 0.32, "least_direct_gap_slope_with_log_volume_eV": 0.29, "log_moment_slope_with_log_volume": 0.03, "hydrostatic_bulk_modulus_GPa": 40.4}, "structure": {"cell": {"a": 4.78, "b": 5.124, "c": 5.426, "alpha": 88.77, "beta": 76.38, "gamma": 84.8}, "sites": [["Cu", "2i", 0.4795, 0.2718, 0.3601], ["Co", "1a", 0, 0, 0], ["F", "2i", 0.2223, 0.1422, 0.1892], ["F", "2i", 0.2455, 0.6786, 0.9607], ["F", "2i", 0.271, 0.6042, 0.4588], ["F", "2i", 0.2868, 0.0791, 0.6803]], "relaxed_in": "r²SCAN+U+rVV10 (U = 2.3 eV on Co)", "starting_structure": "a calculated one from the Alexandria database"}, "ground_state": {"method": "r²SCAN+U+rVV10", "program": "dft", "energy_above_hull_meV_per_atom": 62, "band_gap_eV": 0.31, "magnetic_order": "antiferromagnetic"}, "notes_on_the_results": {"notes": ["With 1% less and more volume (steps of 0.01 in ln V), and the shape and atoms relaxed, in the same magnetic order, the pressure changes by +0.42 and −0.39 GPa, which is a bulk modulus of 40.4 GPa. Each 1% of volume changes a by 0.29%, b by 0.51% and c by 0.20%, and the angles too.", "The r²SCAN+U+rVV10 gap changes by −3 meV when squeezed and by +3 meV when stretched, so dE/d ln V is 0.32 eV and dE/dP is −7.9 meV per GPa.", "The least direct gap changes by −3 meV when squeezed and by +3 meV when stretched, so its dE/d ln V is 0.29 eV and its dE/dP is −7.3 meV per GPa.", "The integral of the spin density's size, which is 0.62 μB per atom, changes by −0.03% when squeezed and by +0.03% when stretched, so d ln m/d ln V is 0.03.", "A slope of under 1 eV in the volume is within the method's error, so even its sign is unsure.", "The remaining notes are on the crystal's structure and ground state.", "The crystal's relaxation began in space group C2/m with 11 atoms in the primitive cell, and didn't keep that symmetry.", "The crystal has moments on Cu, which has no U, and in our tests on such compounds the gap in r²SCAN+U+rVV10 was typically a third of HSE06's."]}, "run_times": {"this_property": ["r²SCAN+U+rVV10 relaxation in a fixed cell, 11 runs (22 atoms, 160 k-points, spin-polarised): from 41 s (3 steps) to 2.9 min (5 steps) on 16 vCPUs, summing to 18 min.", "r²SCAN+U+rVV10 single point with band energies, 3 runs (22 atoms, 160 k-points, bands at 82 k-points, spin-polarised): 34 to 61 s each on 16 vCPUs, summing to 2.2 min.", "Together these used 5.3 vCPU-hours."]}}